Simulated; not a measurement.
{"material": "amorphous SiO₂/largely crystalline HfO₂ with an oxide layer of Ac", "family": "dipole layers between amorphous silica and largely crystalline hafnia", "design": {"dopant": "Ac", "codopant": null, "share": 50}, "added_cations_1e14_per_cm2": {"Ac": 7.26}, "method": "Learned potentials made this structure. NEP89 quenched the two films, and PET-MAD relaxed them, and then, with every mass set to 25 u, melted the middle of the stack at 5000 K, held it at 3200 K for 4.5 ps, cooled it to 1400 K in 9 ps and then to 100 K, and relaxed it. r²SCAN at 500 eV (PAW, Γ point, dipole correction) then relaxed it for up to 12 steps, towards 0.12 eV/Å. Atoms tagged 0 stayed where the potentials put them, and those tagged 2 moved as one body. The undoped stacks' and crystalline oxides' values were calculated beforehand in the DFT code, with the same PAW files. A threshold shift is the vacuum step of a blank, which is the same stack with a layer of HfO₂, less this stack's.", "check_against_measurements": "This method missed its check: for six elements, differences between mean shifts were 0.32 V off, where 0.25 was allowed and predicting no change gives 0.44. That supports a large change's direction, and not its size. The other quantities are unchecked. No measured shift was compared for Ac.", "limits": "There is no silicon channel, gate metal or fixed charge, and the layer was put at the interface by hand. The potentials have no explicit long-range electrostatics. PET-MAD's energies favour large dipoles more than r²SCAN's do, so it probably exaggerates differences between layers. The slab's free faces can set its gap. The melt's height is fixed by an assumed volume for each oxide, which the added thickness mostly repeats.", "note": "This is one small glass. Its step scatters from glass to glass by 0.6 to 1.2 V, depending on the layer, so only the mean of many is a prediction. A state's shares are as the DFT code divides it among the atoms, and another division would give other shares.", "zero_of_the_shifts": "The blank only adds HfO₂ to HfO₂, which should shift nothing, yet its vacuum step lies 0.26 ± 0.05 V from that of the stack with no layer, for an unknown cause. So the zero of these shifts is unsure by about that much, and those from the blank were mostly more negative than the measured ones.", "threshold_shift_of_all_cells_V": {"mean": -0.705, "standard_error": 0.076, "cells": 128, "mean_from_the_stack_with_no_layer": -0.44}, "r2SCAN": {"vacuum_step_hafnia_less_silica_eV": -2.328, "slab_gap_eV": 3.708, "highest_filled_state_shares": {"O": 0.94, "Si": 0.03, "Hf": 0.0, "Ac": 0.02}, "lowest_empty_state_shares": {"O": 0.42, "Si": 0.0, "Hf": 0.58, "Ac": 0.01}, "threshold_shift_V": 0.71, "largest_force_left_eV_per_angstrom": 0.069, "dopants": {"Ac": {"effective_coordination_number": 5.89, "oxygen_bond_angstrom": 2.557, "share_of_its_oxygens_on_Si": 0.51, "share_of_its_oxygens_on_Hf": 0.54}}, "Si_O_Si_bridges": 40, "oxygens_on_one_Si": 16, "O_O_bonds": 0}, "structure_from_the_learned_potentials": {"cell_angstrom": [10.5, 10.5, 29.0], "elements": "O O O O Si O Si O O O O O Si O O Si Si Si O Si Si O O O Si O Si O O Si O O O Si O O O O O Si Si O O Si O O O O O Si Si O O O O O O Si Si O Si O O O Si Si O O Si O O Si O O Hf Hf O O O O O O O O O Hf Hf O Hf O Hf Hf Hf Hf O O Hf O Hf O O O O O O O O Hf Hf O Hf Hf Hf O O O Hf O O O O O O Hf O Hf O O O O O O Hf Hf O O O Hf O O O O Hf Hf O Ac O O O Ac O Ac O O O O Ac O Ac Ac Ac Ac O O", "tags": "10110000110111101011100100001110110111110001000101110100000011100101001011211212112221121211122221221211121222221122222121121111121221211112221211111111111111111111", "positions_angstrom": [[5.19, 7.536, 10.012], [8.443, 6.073, 7.564], [2.676, 7.854, 10.094], [3.261, 1.564, 16.118], [9.724, 2.888, 8.045], [2.887, 0.908, 7.749], [4.263, 3.494, 6.717], [10.034, 6.24, 5.554], [0.75, 9.436, 9.832], [6.712, 1.105, 16.958], [4.219, 4.968, 6.05], [9.76, 6.507, 10.076], [3.397, 1.843, 8.986], [7.1, 7.696, 11.89], [1.156, 5.227, 11.391], [7.697, 0.242, 5.575], [6.597, 1.216, 15.301], [8.454, 5.959, 5.93], [6.871, 1.67, 10.889], [2.721, 4.983, 11.75], [5.66, 8.206, 11.43], [3.634, 6.554, 7.912], [2.22, 6.694, 5.748], [8.931, 3.106, 11.736], [1.938, 1.7, 6.663], [7.77, 4.581, 5.34], [6.352, 8.117, 5.834], [4.83, 7.526, 5.69], [7.653, 5.042, 9.916], [5.9, 0.454, 10.408], [0.791, 3.645, 15.625], [3.028, 2.708, 5.961], [8.906, 8.804, 8.739], [8.899, 5.508, 9.034], [8.655, 2.882, 6.858], [9.172, 1.956, 9.327], [5.475, 5.542, 13.986], [2.853, 3.49, 12.326], [2.228, 2.125, 9.996], [8.526, 1.818, 10.849], [7.491, 9.409, 8.218], [9.236, 10.458, 5.131], [0.541, 7.594, 7.648], [1.713, 8.802, 10.983], [6.641, 9.567, 5.102], [3.904, 3.24, 8.31], [10.012, 4.357, 8.68], [6.726, 9.948, 9.49], [6.643, 8.289, 7.417], [3.791, 6.826, 9.53], [9.26, 6.243, 14.397], [5.554, 9.874, 11.606], [7.672, 0.173, 7.209], [3.017, 5.868, 13.133], [0.144, 10.117, 7.416], [0.609, 8.67, 5.247], [5.844, 3.1, 6.546], [0.024, 8.908, 8.496], [0.727, 7.261, 6.048], [7.322, 1.73, 5.022], [0.069, 6.419, 11.464], [3.399, 7.337, 19.013], [3.647, 5.479, 10.492], [1.306, 0.767, 5.491], [0.179, 10.134, 5.786], [4.348, 6.653, 13.726], [0.671, 2.4, 7.464], [9.594, 6.134, 12.756], [3.73, 6.478, 6.314], [7.495, 7.1, 5.288], [4.606, 1.054, 9.734], [7.357, 3.101, 5.929], [9.698, 5.548, 20.293], [2.015, 1.457, 19.875], [7.33, 7.179, 23.549], [2.25, 3.558, 19.972], [3.966, 7.514, 15.034], [8.478, 1.929, 23.977], [5.286, 7.119, 17.489], [8.804, 3.68, 22.164], [9.816, 1.809, 20.224], [2.122, 5.439, 20.373], [3.228, 5.426, 23.975], [0.83, 3.676, 21.972], [0.791, 8.928, 23.93], [3.595, 0.161, 19.882], [0.002, 8.504, 16.645], [8.479, 8.927, 23.978], [9.27, 3.756, 19.454], [6.078, 3.681, 21.965], [5.701, 3.822, 19.645], [4.806, 2.063, 17.226], [1.635, 7.263, 19.948], [7.33, 3.679, 23.551], [3.234, 8.933, 23.974], [6.037, 8.93, 23.919], [4.67, 8.931, 22.444], [3.771, 3.299, 18.729], [9.921, 8.93, 22.455], [3.233, 1.93, 23.973], [5.88, 10.413, 14.598], [3.549, 3.679, 22.156], [10.01, 9.61, 15.096], [9.156, 0.513, 11.608], [7.148, 8.487, 19.647], [3.554, 7.18, 22.164], [2.056, 8.754, 16.366], [4.669, 1.931, 22.444], [7.333, 0.178, 23.551], [0.789, 1.931, 23.932], [9.921, 1.93, 22.456], [2.083, 3.678, 23.554], [0.428, 0.122, 19.734], [4.762, 9.074, 20.38], [8.802, 7.182, 22.159], [6.033, 5.43, 23.921], [2.083, 7.179, 23.555], [6.08, 7.178, 21.963], [0.832, 7.182, 21.97], [7.111, 5.857, 19.227], [3.553, 0.182, 22.157], [4.816, 5.454, 20.362], [8.21, 7.438, 14.629], [2.088, 0.179, 23.556], [5.878, 3.822, 17.626], [8.651, 7.229, 19.479], [4.649, 0.327, 18.262], [2.037, 9.359, 19.822], [9.125, 4.502, 17.589], [0.785, 5.434, 23.923], [2.61, 5.388, 16.562], [8.475, 5.432, 23.974], [4.667, 5.429, 22.446], [5.439, 7.24, 19.546], [6.037, 1.932, 23.918], [8.88, 7.616, 17.578], [10.417, 10.294, 17.806], [0.565, 5.033, 16.972], [9.979, 8.788, 20.26], [8.806, 0.179, 22.165], [0.832, 0.178, 21.975], [6.081, 0.178, 21.964], [3.254, 7.197, 16.991], [9.917, 5.432, 22.45], [4.95, 1.851, 20.378], [7.01, 0.377, 19.59], [8.463, 4.856, 14.61], [1.566, 1.346, 14.064], [4.59, 7.81, 12.607], [10.276, 1.449, 15.695], [8.079, 1.317, 14.643], [3.292, 10.043, 14.45], [7.488, 2.865, 19.583], [5.553, 2.496, 15.202], [0.742, 7.829, 11.873], [10.484, 6.487, 15.481], [0.979, 1.685, 11.759], [0.764, 3.722, 18.652], [3.068, 3.567, 14.754], [8.068, 9.514, 13.379], [7.005, 5.624, 16.509], [7.33, 4.871, 12.192], [0.917, 6.943, 18.084], [2.269, 9.928, 11.976]]}, "structure_after_r2SCAN": {"cell_angstrom": [10.5, 10.5, 29.0], "elements": "O O O O Si O Si O O O O O Si O O Si Si Si O Si Si O O O Si O Si O O Si O O O Si O O O O O Si Si O O Si O O O O O Si Si O O O O O O Si Si O Si O O O Si Si O O Si O O Si O O Hf Hf O O O O O O O O O Hf Hf O Hf O Hf Hf Hf Hf O O Hf O Hf O O O O O O O O Hf Hf O Hf Hf Hf O O O Hf O O O O O O Hf O Hf O O O O O O Hf Hf O O O Hf O O O O Hf Hf O Ac O O O Ac O Ac O O O O Ac O Ac Ac Ac Ac O O", "tags": "10110000110111101011100100001110110111110001000101110100000011100101001011211212112221121211122221221211121222221122222121121111121221211112221211111111111111111111", "positions_angstrom": [[5.148, 7.548, 9.946], [8.443, 6.073, 7.564], [2.625, 7.794, 10.051], [3.059, 1.512, 16.097], [9.724, 2.888, 8.045], [2.887, 0.908, 7.749], [4.263, 3.494, 6.717], [10.034, 6.24, 5.554], [0.743, 9.427, 9.836], [6.606, 1.002, 16.867], [4.219, 4.968, 6.05], [9.7, 6.519, 10.024], [3.358, 1.859, 8.991], [7.018, 7.57, 11.84], [1.095, 5.165, 11.248], [7.697, 0.242, 5.575], [6.488, 1.07, 15.21], [8.454, 5.959, 5.93], [6.815, 1.669, 10.848], [2.651, 4.913, 11.631], [5.611, 8.147, 11.385], [3.634, 6.554, 7.912], [2.22, 6.694, 5.748], [8.936, 3.011, 11.696], [1.938, 1.7, 6.663], [7.77, 4.581, 5.34], [6.352, 8.117, 5.834], [4.83, 7.526, 5.69], [7.615, 4.96, 9.838], [5.845, 0.435, 10.398], [0.63, 3.611, 15.432], [3.028, 2.708, 5.961], [8.903, 8.822, 8.751], [8.872, 5.48, 9.017], [8.655, 2.882, 6.858], [9.154, 1.932, 9.287], [5.343, 5.471, 13.925], [2.834, 3.423, 12.179], [2.13, 2.193, 9.897], [8.478, 1.758, 10.792], [7.491, 9.409, 8.218], [9.236, 10.458, 5.131], [0.541, 7.594, 7.648], [1.694, 8.734, 10.964], [6.641, 9.567, 5.102], [3.904, 3.24, 8.31], [10.012, 4.357, 8.68], [6.649, 9.969, 9.429], [6.643, 8.289, 7.417], [3.77, 6.799, 9.51], [9.168, 6.161, 14.271], [5.56, 9.82, 11.582], [7.672, 0.173, 7.209], [2.901, 5.802, 13.022], [0.144, 10.117, 7.416], [0.609, 8.67, 5.247], [5.844, 3.1, 6.546], [0.024, 8.908, 8.496], [0.727, 7.261, 6.048], [7.322, 1.73, 5.022], [0.024, 6.365, 11.393], [3.24, 7.217, 18.873], [3.637, 5.435, 10.436], [1.306, 0.767, 5.491], [0.179, 10.134, 5.786], [4.224, 6.584, 13.618], [0.671, 2.4, 7.464], [9.536, 6.061, 12.656], [3.73, 6.478, 6.314], [7.495, 7.1, 5.288], [4.508, 1.052, 9.816], [7.357, 3.101, 5.929], [9.536, 5.436, 20.129], [1.867, 1.345, 19.717], [7.16, 7.071, 23.367], [2.081, 3.445, 19.767], [3.817, 7.441, 14.92], [8.308, 1.821, 23.794], [5.137, 7.073, 17.341], [8.634, 3.573, 21.982], [9.662, 1.693, 20.045], [1.961, 5.317, 20.24], [3.058, 5.318, 23.792], [0.66, 3.568, 21.789], [0.621, 8.821, 23.747], [3.447, 0.047, 19.69], [-0.141, 8.412, 16.456], [8.309, 8.819, 23.795], [9.123, 3.657, 19.256], [5.908, 3.573, 21.782], [5.566, 3.756, 19.442], [4.654, 1.955, 17.088], [1.481, 7.134, 19.768], [7.16, 3.571, 23.368], [3.064, 8.825, 23.791], [5.867, 8.823, 23.736], [4.5, 8.823, 22.261], [3.624, 3.218, 18.586], [9.751, 8.822, 22.272], [3.063, 1.822, 23.791], [5.803, 10.244, 14.547], [3.379, 3.571, 21.974], [9.953, 9.534, 14.923], [9.065, 0.415, 11.491], [6.989, 8.37, 19.49], [3.384, 7.072, 21.982], [1.9, 8.642, 16.272], [4.499, 1.823, 22.261], [7.163, 0.07, 23.368], [0.619, 1.823, 23.749], [9.751, 1.822, 22.274], [1.913, 3.57, 23.372], [0.278, 0.006, 19.552], [4.594, 8.964, 20.212], [8.632, 7.074, 21.976], [5.863, 5.322, 23.739], [1.913, 7.071, 23.372], [5.91, 7.07, 21.78], [0.662, 7.074, 21.788], [6.939, 5.751, 19.061], [3.383, 0.074, 21.975], [4.655, 5.357, 20.196], [8.127, 7.348, 14.558], [1.918, 0.071, 23.373], [5.716, 3.747, 17.446], [8.485, 7.12, 19.291], [4.494, 0.181, 18.078], [1.878, 9.247, 19.658], [8.975, 4.425, 17.436], [0.615, 5.326, 23.74], [2.468, 5.292, 16.453], [8.305, 5.324, 23.791], [4.497, 5.321, 22.263], [5.281, 7.142, 19.366], [5.867, 1.824, 23.735], [8.721, 7.542, 17.42], [10.262, 10.197, 17.649], [0.426, 4.948, 16.798], [9.794, 8.699, 20.1], [8.636, 0.071, 21.982], [0.662, 0.07, 21.792], [5.911, 0.071, 21.782], [3.11, 7.102, 16.844], [9.747, 5.325, 22.267], [4.795, 1.737, 20.194], [6.879, 0.273, 19.359], [8.366, 4.779, 14.475], [1.51, 1.319, 13.957], [4.495, 7.746, 12.514], [10.188, 1.402, 15.591], [7.962, 1.226, 14.561], [3.2, 9.96, 14.351], [7.342, 2.782, 19.407], [5.384, 2.299, 15.08], [0.723, 7.753, 11.836], [10.396, 6.421, 15.346], [0.9, 1.591, 11.649], [0.61, 3.579, 18.455], [2.934, 3.461, 14.596], [7.981, 9.441, 13.267], [6.864, 5.601, 16.312], [7.233, 4.727, 12.11], [0.723, 6.826, 17.957], [2.276, 9.847, 11.945]]}, "run_times": ["melt and quench of 2 cells with the learned potential PET-MAD, 64 runs (164 atoms): 2,915 to 5,634 s each on 4 vCPUs (AMD EPYC, Intel Xeon).", "r²SCAN relaxation, 128 runs (164 atoms): 361 to 2,056 s each on 16 vCPUs (AMD EPYC, Intel Xeon).", "HSE06 single point, 4 runs (164 atoms): 862 to 1,192 s each on 16 vCPUs (AMD EPYC)."]}